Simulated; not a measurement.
{"formula": "Cs2Ca2NpS6", "space_group": "C2/m", "property": "electric field gradients and quadrupole couplings", "method": {"name": "r²SCAN+rVV10", "program": "dft", "known_error": "In our tests on 74 crystals, none a known magnet or with a U, 83 quadrupole couplings lay typically 10% from the measured ones, but small ones can be far off, and in four salts with nearly degenerate d orbitals Fe's Mössbauer splittings were mostly 1.6 to 3 times too large."}, "notes": ["The gradients are for atoms at rest. Vzz is the tensor's principal value of largest size. A coupling is the size of eQVzz/h, for the isotope's tabulated quadrupole moment Q (Stone, IAEA, INDC(NDS)-0833, 2021). A site's number counts its element's sites in the structure's order.", "Spin–orbit coupling is left out, which can move the gradients at and beside Np. In our tests it moved some heavy elements' by next to nothing, and Bi's in Bi₂Se₃ by over half.", "The gradients are those of the magnetic state, whose order, uneven filling of the orbitals or slight distortion can give a site a gradient or an asymmetry that the structure's symmetry forbids. Where it makes a site's atoms differ, the largest is given. An NQR line leaves out the hyperfine field of that order, which would split it.", "The remaining notes are on the crystal's structure and ground state.", "A partly filled 5f shell has several states in r²SCAN, and a calculation can end in one that is up to 0.1 eV per atom above the lowest, with another gap and another ranking of the magnetic orders.", "The ground state's moments on neptunium are the spins alone, without the orbital moments that spin–orbit coupling brings. The real moments on neptunium, and their order, may be quite different, or they may vanish.", "r²SCAN puts the filled 5f levels of neptunium too high and the empty ones too low, so the real gap may be much wider than r²SCAN's.", "r²SCAN+rVV10 can choose the wrong magnetic order, or give one to a crystal that really has none."], "values": {"sites": {"Cs": {"Vzz_1e21_V_per_m2": -12.7, "asymmetry": 0.22, "isotope": "133Cs", "quadrupole_coupling_size_MHz": 1.05, "highest_NQR_line_MHz": 0.225}, "Ca": {"Vzz_1e21_V_per_m2": 1.07, "asymmetry": 0.12, "isotope": "43Ca", "quadrupole_coupling_size_MHz": 1.06, "highest_NQR_line_MHz": 0.226}, "Np": {"Vzz_1e21_V_per_m2": null}, "S1": {"Vzz_1e21_V_per_m2": 2.79, "asymmetry": 0.1, "Vzz_axis": "towards a neighbouring Np", "isotope": "33S", "quadrupole_coupling_size_MHz": 4.67, "highest_NQR_line_MHz": 2.34}, "S2": {"Vzz_1e21_V_per_m2": 2.64, "asymmetry": 0.12, "Vzz_axis": "towards a neighbouring Np", "isotope": "33S", "quadrupole_coupling_size_MHz": 4.43, "highest_NQR_line_MHz": 2.22}}}, "structure": {"cell": {"a": 6.978, "b": 11.98, "c": 8.471, "beta": 107.06}, "sites": [["Cs", "4g", 0, 0.1743, 0], ["Ca", "4h", 0, 0.3338, 0.5], ["Np", "2c", 0, 0, 0.5], ["S", "4i", 0.2387, 0, 0.3215], ["S", "8j", 0.2157, 0.1519, 0.6797]], "relaxed_in": "r²SCAN+rVV10", "starting_structure": "a calculated one from the Alexandria database"}, "ground_state": {"method": "r²SCAN+rVV10", "program": "dft", "energy_above_hull_meV_per_atom": 90, "magnetic_order": "antiferromagnetic"}, "notes_on_the_results": {"notes": ["In 10²¹ V/m², Vzz comes out as +5.55 (asymmetry 0.10) at Np. That isn't given as a value, since the f shell may be partly filled, and this calculation can't be relied on for which of its orbitals are filled.", "By Löwdin's projections, S1's p orbital along the axis of Vzz holds 1.45 electrons, and the two across it 1.58 each on average; S2's p orbital along the axis of Vzz holds 1.44 electrons, and the two across it 1.59 each on average. These counts move charge from anions to cations, so they compare only between sites with like neighbours, and to about 0.03 electron. In our tests an imbalance of under 0.2 electron followed the gradient poorly."]}, "run_times": {"this_property": ["r²SCAN+rVV10 single point with electric field gradients (22 atoms, 64 k-points, spin-polarised): 52 s on 16 vCPUs (Intel Xeon).", "r²SCAN+rVV10 single point (22 atoms, 64 k-points, spin-polarised): 55 s on 16 vCPUs (Intel Xeon).", "Together these used 29 vCPU-minutes."]}}